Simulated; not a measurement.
{"formula": "ScMgZrZn", "space_group": "P4mm", "property": "magnetic ordering temperature, exchange couplings and magnons", "method": {"name": "r²SCAN linear response, with a classical Monte Carlo", "program": "The DFT code and UppASD 6.0.2"}, "notes": ["The spins are turned slightly, with all the electrons free to relax, and the energy is mapped on E = −Σ J e·e over pairs of unit vectors, so a positive J favours parallel spins.", "The Curie–Weiss temperature is much rougher than an ordering temperature, and can have the wrong sign where couplings compete.", "A coupling's neighbours are the number of such pairs that an atom of its first site has, on average."], "caution": "Some of these results are doubtful; see the notes after them.", "values": {"curie_temperature_K": 60, "mean_field_temperature_K": 81, "curie_weiss_temperature_K": 81, "model_keeps_the_order": true, "magnon_bandwidth_meV": 219, "mean_spins_with_what_they_induce_μB": {"Zr": 0.46}, "chief_couplings": [{"pair": "Zr–Zr", "distance_Å": 3.33, "neighbours": 4, "J_meV": 4.75}, {"pair": "Zr–Zr", "distance_Å": 6.66, "neighbours": 4, "J_meV": -1.34}, {"pair": "Zr–Zr", "distance_Å": 7.41, "neighbours": 2, "J_meV": -0.63}, {"pair": "Zr–Zr", "distance_Å": 8.78, "neighbours": 8, "J_meV": 0.18}, {"pair": "Zr–Zr", "distance_Å": 9.96, "neighbours": 8, "J_meV": 0.21}, {"pair": "Zr–Zr", "distance_Å": 9.98, "neighbours": 4, "J_meV": 0.36}, {"pair": "Zr–Zr", "distance_Å": 10.5, "neighbours": 16, "J_meV": 0.11}]}, "structure": {"cell": {"a": 3.328, "c": 7.406}, "sites": [["Sc", "1a", 0, 0, 0], ["Mg", "1b", 0.5, 0.5, 0.2778], ["Zr", "1a", 0, 0, 0.5519], ["Zn", "1b", 0.5, 0.5, 0.7833]], "relaxed_in": "r²SCAN", "starting_structure": "a calculated one from the Alexandria database"}, "ground_state": {"method": "r²SCAN", "program": "dft", "energy_above_hull_meV_per_atom": 55, "magnetic_order": "ferromagnetic"}, "notes_on_the_results": {"notes": ["In this calculation it is a metal.", "All of one atom's couplings add up to: Zr +20.9 meV. The model fades them out between 12 and 24 Å, and each sum is of the faded ones, though the chief couplings are given whole.", "In the model this order is stable against every small turn, so no spiral, canting or other order lies lower.", "Moments this small change their size as they turn, which the model leaves out, so the temperatures may be wrong by a factor of two or more. Couplings that oppose this order cancel 34% of those that favour it. The Monte Carlo's figure is sensitive to errors in that share.", "The magnons are from linear spin-wave theory without anisotropy, and the stiffness D of ħω = Dq² is 698 meV Å². That is an exchange stiffness A of 1.6 pJ/m. But the long waves depend too much on distant couplings for that to be given as a value. The higher magnons would be broadened by the electrons' spin flips. The model holds these small moments at a fixed size, so its magnons may be far off.", "The response is on a k-mesh of 1,152 points, with a smearing of 0.1 eV.", "A metal's distant couplings converge slowly. In our test on 142 metals of up to 16 atoms, by the force theorem, a k-mesh 1.5 times as fine, with the couplings faded out by 36 Å, changed the mean-field temperature by a median 1%. It changed those stiffnesses and magnon speeds that we would give as values by a median 3%, and one in ten by over 14%, and it reversed the order's stability against small turns in 9 of the metals.", "The remaining notes are on the crystal's structure and ground state.", "DFT often gives a metal weak moments that the real one lacks, so this one's may not be real."]}, "run_times": {"this_property": ["r²SCAN single point (4 atoms, 192 k-points, spin-polarised, light settings): 7 s on 4 vCPUs (AMD EPYC).", "r²SCAN single point with exchange couplings (4 atoms, 1,152 k-points, spin-polarised): 3.5 min on 8 vCPUs (Intel Xeon).", "UppASD, classical Heisenberg Monte Carlo temperature scan with the model's ground state and spin waves (1 spin and 351 couplings per cell, supercells of some thousands of spins): 5.4 min on 2 vCPUs (AMD EPYC).", "Together these used 39 vCPU-minutes."]}}